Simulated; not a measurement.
{"formula": "Rb2PdF6", "space_group": "Fm-3m", "property": "point defect", "of": {"defect": "interstitial H"}, "method": {"name": "HSE06 supercell at one k-point, with the atoms held where r²SCAN left them after a search in PBEsol, and corrected for its size", "program": "VASP 6.6.1, with our DFT code for the band gap and the permittivities, and pydefect 0.10.1 for the correction"}, "notes": ["Each charge's spin was chosen at a k-point that splits degenerate levels, and in PBEsol unless another came close there, so a higher one may be the true one. Only its likeliest places were calculated, so a lower one may have been missed. Only the nearest neighbours are listed, so longer bonds may be left out.", "The remaining notes are on the crystal's structure and ground state.", "In our tests on compounds of Rh, Ir, Pd, Pt or Au with oxygen or a halogen, the gap in r²SCAN was typically 30 to 50% narrower than HSE06's, which may itself be too wide."], "caution": "Some of these results are doubtful; see the notes after them.", "structure": {"cell": {"a": 8.538}, "sites": [["Rb", "8c", 0.25, 0.25, 0.25], ["Pd", "4a", 0, 0, 0], ["F", "24e", 0.2246, 0, 0]], "relaxed_in": "r²SCAN", "starting_structure": "a calculated one from the Materials Project"}, "values": {"host_band_gap_eV": 4.61, "stable_charges": [1, 0, -1], "transition_levels": [{"charges": "+1/0", "above_valence_band_eV": 2.19, "below_conduction_band_eV": 2.42}, {"charges": "0/-1", "above_valence_band_eV": 3.55, "below_conduction_band_eV": 1.06}]}, "ground_state": {"method": "r²SCAN", "program": "our DFT code", "energy_above_hull_meV_per_atom": 0, "magnetic_order": "none"}, "notes_on_the_results": {"notes": ["Charges from +1 to −1 were calculated, in a supercell of 54 atoms whose images lie 10.5 Å apart. There, at one mean-value k-point, away from Γ, VASP relaxed 13 defect structures with PBEsol, and then, with r²SCAN, the best at each charge that the defect held. A relaxation stops, often at its first step in the second functional, once it is predicted to gain under 4 meV more in the first or 8 meV in the second, and that gain is counted. One that runs out of steps may have up to 50 meV left. The size correction (after Kumagai and Oba) uses a static permittivity of 4.9.", "VASP then ran HSE06 on three of the defect's structures and on the perfect cell, with the atoms held. Those are the states that were stable in r²SCAN or might become so, and the hybrid hasn't tested any other charge. The valence-band top is the perfect cell's highest level, moved by r²SCAN's step from its k-point to the true top, and the gap of 4.6 eV is HSE06's by our DFT code.", "As the Fermi level rises through the gap, the defect's charge goes from +1 to 0, then −1. (+1/0) lies 2.19 eV above the valence-band top and 2.42 eV below the conduction-band bottom. (0/−1) lies 3.55 eV above the valence-band top and 1.06 eV below the conduction-band bottom.", "Counting from the valence-band top, the study from r²SCAN's energies, in the same gap, has (+1/0) at 2.37 eV; (0/−1) at 3.70 eV.", "At a charge of +1, it has 2 F at 1.16 Å. At a charge of 0, with one unpaired electron and 70% of the atoms' spin on one Pd, it has 1 F at 0.99 Å, and one F atom has moved 0.8 Å towards it. At a charge of −1, with two unpaired electrons and 70% of the atoms' spin on two Pd, it has 2 F at 1.11 to 1.18 Å.", "In the study in r²SCAN, the last electron at a charge of −1 is bound hardly more deeply, if at all, than one that traps itself in the perfect crystal, which gains 1.33 eV with its self-interaction avoided. So it may belong or pass to the host, and that charge may not be stable. In such a compound of Pd, HSE06's gap may be too wide as well as too narrow, and the levels' depths err with it.", "Another form of this crystal is 2 meV per atom lower, so this one may be unstable to a distortion that this supercell can't hold."], "on_the_method": {"known_error": "This sort of defect wasn't checked systematically, but donors' levels deeper than 0.1 eV were 0.3 eV from measured ones on average, and anion vacancies' 0.5 eV."}}, "run_times": {"this_property": ["Our DFT code, r²SCAN single point (9 atoms, 4×4×4 k-mesh): 6 s on 4 vCPUs (AMD EPYC).", "Our DFT code, HSE06 single point (9 atoms, 4×4×4 k-mesh): 11 s on 16 vCPUs (AMD EPYC).", "Our DFT code, r²SCAN single point with band energies (9 atoms, 5×5×5 k-mesh, bands at 4 k-points): 7 s on 4 vCPUs (AMD EPYC).", "Our DFT code, r²SCAN DFPT Γ-point phonons, permittivity and Born charges with their ground state (9 atoms, 5×5×5 k-mesh, further k-points of its own for the field's response): 17 s on 16 vCPUs (AMD EPYC).", "pydefect, finite-size charge corrections, 15 runs: 2 to 3 s each on 4 vCPUs (AMD EPYC), summing to 34 s.", "Its runs, timed or not, include those on the perfect crystal, and the semilocal search for the defect's structures."]}}